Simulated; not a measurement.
{"material": "amorphous SiO₂/largely crystalline HfO₂ with an oxide layer of 75% Ac and 25% Eu", "family": "dipole layers between amorphous silica and largely crystalline hafnia", "design": {"dopant": "Eu", "codopant": "Ac", "share": 75}, "added_cations_1e14_per_cm2": {"Ac": 5.44, "Eu": 1.81}, "method": "Learned potentials made this structure. NEP89 quenched the two films, and PET-MAD relaxed them, and then, with every mass set to 25 u, melted the middle of the stack at 5000 K, held it at 3200 K for 4.5 ps, cooled it to 1400 K in 9 ps and then to 100 K, and relaxed it. r²SCAN in VASP at 420 eV (PAW, Γ point, dipole correction) then relaxed it for up to 12 steps, towards 0.12 eV/Å. Atoms tagged 0 stayed where the potentials put them, and those tagged 2 moved as one body. A threshold shift is the vacuum step of a blank, which is the same stack with a layer of HfO₂, less this stack's. The learned potential is poor for open 4f shells, so it melted Y in place of Eu, and only the DFT relaxation tells the two apart. There Eu is trivalent, with its 4f electrons held in the core, so their levels are left out of the gap. Our DFT code has no PAW file of Eu, Gd or Yb with 4f in the core, so VASP calculated these cells. The undoped ones are our DFT code's.", "check_against_measurements": "This method missed its check: for six elements, differences between mean shifts were 0.32 V off, where 0.25 was allowed and predicting no change gives 0.44. That supports a large change's direction, and not its size. The other quantities are unchecked. No measured shift was compared for Ac. No measured shift was compared for Eu.", "limits": "There is no silicon channel, gate metal or fixed charge, and the layer was put at the interface by hand. The potentials have no explicit long-range electrostatics. PET-MAD's energies favour large dipoles more than r²SCAN's do, so it probably exaggerates differences between layers. The slab's free faces can set its gap. The melt's height is fixed by an assumed volume for each oxide, which the added thickness mostly repeats.", "note": "This is one small glass. Its step scatters from glass to glass by 0.6 to 1.2 V, depending on the layer, so only the mean of many is a prediction. A state's shares are of its weight inside VASP's PAW spheres, and another division would give other shares.", "zero_of_the_shifts": "The blank only adds HfO₂ to HfO₂, which should shift nothing, yet its vacuum step lies 0.26 ± 0.05 V from that of the stack with no layer, for an unknown cause. So the zero of these shifts is unsure by about that much, and those from the blank were mostly more negative than the measured ones.", "threshold_shift_of_all_cells_V": {"mean": -0.591, "standard_error": 0.068, "cells": 127, "mean_from_the_stack_with_no_layer": -0.326}, "r2SCAN": {"vacuum_step_hafnia_less_silica_eV": -1.17, "slab_gap_eV": 4.073, "highest_filled_state_shares": {"O": 0.92, "Si": 0.01, "Hf": 0.01, "Ac": 0.05, "Eu": 0.01}, "lowest_empty_state_shares": {"O": 0.14, "Si": 0.0, "Hf": 0.86, "Ac": 0.0, "Eu": 0.0}, "threshold_shift_V": -0.252, "largest_force_left_eV_per_angstrom": 0.09, "dopants": {"Ac": {"effective_coordination_number": 5.9, "oxygen_bond_angstrom": 2.528, "share_of_its_oxygens_on_Si": 0.29, "share_of_its_oxygens_on_Hf": 0.68}, "Eu": {"effective_coordination_number": 4.6, "oxygen_bond_angstrom": 2.239, "share_of_its_oxygens_on_Si": 0.5, "share_of_its_oxygens_on_Hf": 0.4}}, "Si_O_Si_bridges": 43, "oxygens_on_one_Si": 10, "O_O_bonds": 0}, "structure_from_the_learned_potentials": {"cell_angstrom": [10.5, 10.5, 30.0], "elements": "O O Si O O O O O O Si Si O Si Si Si O O O Si O O O Si O O O Si Si O O Si O O O Si O Si O O Si O O O O O Si O Si O Si Si O O Si Si Si O O O O O Si O O O O Si Si O O O O Hf Hf O Hf O O Hf O Hf O O Hf Hf O Hf O Hf O O O O O O Hf O O O O O Hf O Hf O O Hf Hf O O Hf O O O O O O O O O Hf O O O O Hf O O Hf Hf Hf O O Hf O Hf Hf O O O O O Hf O O O Ac O Ac O O Ac O O O O O O Ac Eu Ac O Ac Eu", "tags": "10000100011111010100010000011110100100011101110110011100100100010010101011121212111122212122221111112211112121212221212212112212111122222222112211111111111111111111", "positions_angstrom": [[5.213, 4.276, 10.302], [2.27, 1.735, 8.518], [4.449, 5.534, 6.321], [8.019, 7.15, 5.328], [8.524, 3.012, 6.553], [0.466, 4.506, 10.649], [5.318, 6.712, 5.58], [0.569, 9.319, 8.768], [6.514, 10.289, 7.818], [2.8, 0.742, 9.721], [1.577, 6.917, 14.57], [5.702, 8.669, 9.764], [0.5, 1.018, 11.798], [2.374, 1.852, 14.035], [6.81, 8.898, 8.636], [8.048, 2.432, 13.603], [5.598, 1.404, 5.955], [8.331, 9.043, 9.293], [6.651, 0.181, 6.22], [6.735, 7.722, 7.526], [9.37, 0.597, 7.972], [4.899, 10.475, 12.656], [8.494, 4.187, 7.665], [1.124, 5.967, 8.444], [9.398, 8.479, 7.019], [2.342, 7.92, 7.297], [1.857, 1.486, 6.93], [9.785, 3.435, 10.306], [4.067, 1.381, 10.499], [2.2, 7.339, 13.07], [7.357, 3.106, 12.326], [7.057, 4.287, 8.366], [4.116, 5.497, 12.386], [2.818, 5.676, 6.227], [5.484, 4.293, 8.71], [1.103, 3.807, 18.834], [4.62, 2.615, 6.453], [8.17, 0.663, 5.783], [8.886, 5.684, 7.249], [5.856, 8.056, 11.236], [1.637, 6.517, 19.193], [6.259, 6.481, 11.14], [1.88, 10.378, 6.699], [4.322, 8.007, 11.918], [10.256, 1.961, 10.719], [0.924, 5.96, 10.034], [4.791, 5.529, 7.916], [3.215, 6.763, 11.939], [7.065, 8.761, 11.98], [1.972, 9.331, 7.932], [1.638, 6.504, 6.977], [6.22, 1.992, 11.869], [8.374, 3.613, 11.15], [5.512, 5.139, 11.631], [9.27, 1.555, 6.649], [6.573, 7.714, 5.906], [10.332, 6.997, 10.508], [0.367, 1.914, 6.372], [4.869, 4.063, 5.721], [10.0, 10.392, 12.388], [4.868, 2.918, 8.055], [9.285, 6.987, 6.367], [3.149, 9.836, 8.924], [6.44, 4.398, 12.718], [9.59, 3.572, 8.693], [6.321, 9.27, 5.434], [4.67, 1.422, 12.004], [9.541, 9.507, 8.275], [1.748, 0.393, 10.935], [3.066, 2.214, 6.133], [2.406, 6.398, 10.624], [0.346, 6.641, 5.975], [4.805, 4.321, 20.7], [10.133, 7.062, 18.63], [10.178, 0.781, 20.861], [3.291, 0.969, 23.135], [6.887, 0.773, 21.01], [8.54, 10.061, 22.656], [5.244, 7.254, 19.961], [6.789, 7.656, 24.669], [8.315, 4.866, 20.477], [5.514, 0.692, 18.743], [10.248, 5.611, 20.899], [5.044, 10.359, 20.522], [10.29, 6.217, 23.146], [3.286, 4.843, 24.62], [8.544, 3.552, 24.242], [0.015, 5.878, 16.915], [5.042, 8.804, 24.24], [0.213, 7.768, 14.664], [1.542, 7.333, 22.854], [5.039, 2.088, 22.849], [5.041, 7.335, 22.851], [3.288, 10.093, 24.603], [1.363, 5.351, 14.699], [8.591, 10.023, 20.529], [3.104, 3.481, 20.53], [2.187, 2.835, 15.292], [8.03, 4.899, 15.507], [9.834, 8.549, 20.039], [10.289, 7.655, 24.669], [3.291, 6.216, 23.146], [3.361, 0.747, 21.008], [1.714, 4.934, 20.459], [6.614, 8.79, 19.928], [0.996, 0.607, 18.305], [6.79, 6.219, 23.143], [7.031, 2.011, 19.078], [10.294, 2.402, 24.662], [4.588, 7.721, 18.008], [8.541, 8.807, 24.241], [8.45, 0.55, 18.76], [8.546, 4.811, 22.663], [1.545, 2.087, 22.844], [1.536, 10.058, 22.656], [5.136, 5.376, 19.01], [6.793, 10.099, 24.612], [10.296, 2.723, 16.851], [5.046, 10.06, 22.657], [10.295, 4.845, 24.62], [10.472, 2.194, 18.832], [3.29, 2.399, 24.669], [6.64, 6.056, 21.054], [8.207, 8.03, 14.338], [5.036, 4.809, 22.663], [5.04, 3.552, 24.244], [6.565, 3.432, 20.425], [6.791, 4.846, 24.614], [8.741, 6.766, 15.769], [2.773, 7.123, 17.556], [1.297, 4.28, 16.455], [3.523, 6.043, 21.008], [8.539, 7.336, 22.852], [10.292, 0.968, 23.136], [6.79, 2.405, 24.665], [1.541, 8.802, 24.24], [6.79, 0.97, 23.137], [3.293, 7.653, 24.672], [10.29, 10.097, 24.611], [8.542, 2.087, 22.849], [1.335, 8.496, 17.765], [3.93, 8.689, 20.364], [1.543, 3.551, 24.242], [1.541, 4.807, 22.661], [8.457, 0.441, 15.778], [9.204, 8.257, 17.211], [5.723, 5.086, 16.723], [8.462, 6.008, 18.904], [0.248, 10.058, 16.252], [3.697, 2.204, 13.078], [2.409, 0.292, 14.586], [1.641, 9.672, 20.167], [2.766, 7.6, 15.5], [8.84, 3.129, 19.554], [5.556, 9.647, 15.227], [3.006, 5.197, 16.982], [1.073, 1.916, 13.035], [6.814, 2.916, 17.3], [6.788, 9.316, 17.261], [8.41, 2.763, 15.78], [9.478, 8.099, 12.271], [6.915, 7.028, 16.596], [7.283, 10.422, 13.73], [3.844, 9.253, 14.109]]}, "structure_after_r2SCAN": {"cell_angstrom": [10.5, 10.5, 30.0], "elements": "O O Si O O O O O O Si Si O Si Si Si O O O Si O O O Si O O O Si Si O O Si O O O Si O Si O O Si O O O O O Si O Si O Si Si O O Si Si Si O O O O O Si O O O O Si Si O O O O Hf Hf O Hf O O Hf O Hf O O Hf Hf O Hf O Hf O O O O O O Hf O O O O O Hf O Hf O O Hf Hf O O Hf O O O O O O O O O Hf O O O O Hf O O Hf Hf Hf O O Hf O Hf Hf O O O O O Hf O O O Ac O Ac O O Ac O O O O O O Ac Eu Ac O Ac Eu", "tags": "10000100011111010100010000011110100100011101110110011100100100010010101011121212111122212122221111112211112121212221212212112212111122222222112211111111111111111111", "positions_angstrom": [[5.186, 4.278, 10.293], [2.27, 1.735, 8.518], [4.449, 5.534, 6.321], [8.019, 7.15, 5.328], [8.524, 3.012, 6.553], [0.658, 4.496, 10.585], [5.318, 6.712, 5.58], [0.569, 9.319, 8.768], [6.514, 10.289, 7.818], [2.889, 0.771, 9.702], [1.836, 7.026, 14.518], [5.782, 8.784, 9.842], [0.641, 1.13, 11.835], [2.661, 2.043, 13.922], [6.81, 8.898, 8.636], [8.221, 2.706, 13.514], [5.598, 1.404, 5.955], [8.335, 9.04, 9.276], [6.651, 0.181, 6.22], [6.735, 7.722, 7.526], [9.37, 0.597, 7.972], [5.225, 10.579, 12.474], [8.494, 4.187, 7.665], [1.124, 5.967, 8.444], [9.398, 8.479, 7.019], [2.342, 7.92, 7.297], [1.857, 1.486, 6.93], [9.9, 3.51, 10.292], [4.229, 1.385, 10.366], [2.154, 7.391, 12.922], [7.488, 3.31, 12.235], [7.057, 4.287, 8.366], [4.132, 5.58, 12.376], [2.818, 5.676, 6.227], [5.484, 4.293, 8.71], [1.759, 4.129, 18.825], [4.62, 2.615, 6.453], [8.17, 0.663, 5.783], [8.886, 5.684, 7.249], [5.947, 8.1, 11.29], [2.369, 6.907, 19.152], [6.202, 6.52, 10.992], [1.88, 10.378, 6.699], [4.398, 8.088, 11.946], [10.282, 2.031, 10.791], [1.026, 6.001, 10.043], [4.791, 5.529, 7.916], [3.269, 6.865, 11.885], [7.168, 8.619, 12.161], [1.972, 9.331, 7.932], [1.638, 6.504, 6.977], [6.434, 2.159, 11.692], [8.516, 3.873, 11.106], [5.495, 5.203, 11.58], [9.27, 1.555, 6.649], [6.573, 7.714, 5.906], [10.404, 6.974, 10.577], [0.367, 1.914, 6.372], [4.869, 4.063, 5.721], [10.183, 10.476, 12.446], [4.868, 2.918, 8.055], [9.285, 6.987, 6.367], [3.149, 9.836, 8.924], [6.494, 4.534, 12.654], [9.59, 3.572, 8.693], [6.321, 9.27, 5.434], [4.912, 1.509, 11.834], [9.541, 9.507, 8.275], [1.87, 0.51, 10.949], [3.066, 2.214, 6.133], [2.535, 6.495, 10.515], [0.346, 6.641, 5.975], [5.543, 4.768, 20.592], [10.851, 7.46, 18.654], [10.912, 1.227, 20.754], [4.055, 1.425, 23.004], [7.657, 1.199, 20.902], [9.304, 10.517, 22.525], [5.958, 7.657, 19.711], [7.553, 8.112, 24.538], [9.027, 5.282, 20.368], [6.261, 1.146, 18.663], [10.974, 6.075, 20.786], [5.824, 10.765, 20.412], [11.054, 6.673, 23.015], [4.05, 5.299, 24.489], [9.308, 4.008, 24.112], [0.828, 6.28, 16.964], [5.806, 9.26, 24.109], [0.481, 7.877, 14.706], [2.306, 7.789, 22.723], [5.803, 2.543, 22.718], [5.805, 7.791, 22.72], [4.052, 10.549, 24.472], [1.682, 5.449, 14.656], [9.323, 10.438, 20.399], [3.851, 3.913, 20.447], [2.614, 3.035, 15.181], [8.634, 5.352, 15.393], [10.584, 8.968, 20.038], [11.053, 8.111, 24.538], [4.054, 6.672, 23.015], [4.153, 1.166, 20.908], [2.44, 5.317, 20.354], [7.35, 9.215, 19.765], [1.704, 0.988, 18.221], [7.554, 6.675, 23.012], [7.771, 2.46, 19.0], [11.058, 2.858, 24.532], [5.044, 8.017, 17.85], [9.304, 9.263, 24.11], [9.237, 1.021, 18.665], [9.309, 5.267, 22.532], [2.308, 2.543, 22.713], [2.3, 10.514, 22.525], [5.851, 5.742, 18.889], [7.557, 10.555, 24.481], [10.871, 3.041, 16.848], [5.81, 10.516, 22.526], [11.059, 5.301, 24.489], [11.124, 2.498, 18.827], [4.054, 2.855, 24.538], [7.367, 6.501, 20.912], [8.564, 8.52, 14.625], [5.8, 5.265, 22.533], [5.804, 4.008, 24.113], [7.284, 3.856, 20.346], [7.555, 5.302, 24.483], [9.254, 7.17, 15.924], [3.261, 7.382, 17.38], [1.874, 4.514, 16.449], [4.287, 6.478, 20.894], [9.303, 7.792, 22.721], [11.056, 1.424, 23.005], [7.554, 2.861, 24.534], [2.305, 9.258, 24.11], [7.554, 1.426, 23.006], [4.057, 8.109, 24.541], [11.054, 10.553, 24.48], [9.306, 2.542, 22.718], [1.934, 8.842, 17.682], [4.723, 9.113, 20.223], [2.307, 4.007, 24.111], [2.305, 5.263, 22.53], [8.876, 0.827, 15.672], [9.801, 8.642, 17.309], [6.26, 5.425, 16.588], [9.218, 6.336, 18.766], [0.717, 10.431, 16.248], [3.941, 2.314, 12.892], [2.698, 0.487, 14.478], [2.42, 10.051, 20.04], [3.105, 7.731, 15.302], [9.544, 3.547, 19.521], [5.924, 10.05, 15.175], [3.599, 5.425, 16.888], [1.272, 2.086, 13.016], [7.495, 3.354, 17.247], [7.365, 9.778, 17.095], [9.006, 3.132, 15.625], [9.683, 8.094, 12.432], [7.462, 7.362, 16.806], [7.642, 10.697, 13.589], [4.217, 9.462, 14.093]]}, "run_times": ["melt and quench of 2 cells with the learned potential PET-MAD, 64 runs (164 atoms): 3,180 to 7,196 s each on 4 vCPUs (AMD EPYC).", "r²SCAN relaxation in VASP, 128 runs (164 atoms): 1,221 to 12,076 s each on 16 vCPUs (AMD EPYC, Intel Xeon).", "HSE06 single point in VASP, 4 runs (164 atoms): 1,514 to 2,201 s each on 16 vCPUs (AMD EPYC)."]}